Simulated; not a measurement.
{"formula": "Cu6Sn5", "space_group": "C2/c", "property": "relaxed structure and ground state", "method": {"name": "PBE0", "program": "dft", "in_general": "The crystal is relaxed with density functional theory in a plane-wave PAW code, using PBE0, a hybrid functional with a quarter of exact exchange, with spin. DFT starts from a learned potential's guess (PET-MAD or PET-OMat) where that lies near the starting structure, and from the starting structure too where the guess goes far. A few collinear magnetic orders are tried wherever a moment survives, and the relaxation keeps the starting symmetry unless such an order lowers it. All this is at 0 K, for perfectly ordered crystals, without zero-point energy, spin–orbit coupling, a Hubbard U or long-range dispersion forces. Here r²SCAN relaxes each crystal first and searches its magnetic orders. PBE0 then relaxes it again on a coarser k-mesh, and its energy is corrected to the usual mesh by the change that r²SCAN shows between the two. In HSE06, where we tested it, that leaves an error of about 2 meV per atom in an insulator, and up to 20 in a metal. Where both functionals give a crystal no moments and a gap of over 0.15 eV, and r²SCAN shows that the coarser mesh displaces its structure, that is corrected in the same way."}, "notes": ["PBE0 began from r²SCAN's result, and ran on a coarser k-mesh. Its energy is corrected to the usual mesh by the change that r²SCAN shows between the two, which in a metal leaves it uncertain by 5 to 20 meV per atom."], "structure": {"cell": {"a": 11.064, "b": 7.286, "c": 9.876, "beta": 98.8}, "sites": [["Cu", "4a", 0, 0, 0], ["Cu", "4e", 0, 0.1606, 0.25], ["Cu", "8f", 0.1001, 0.4732, 0.2013], ["Cu", "8f", 0.194, 0.004, 0.8902], ["Sn", "4e", 0, 0.8001, 0.25], ["Sn", "8f", 0.1093, 0.3367, 0.4708], ["Sn", "8f", 0.2155, 0.1538, 0.1427]], "relaxed_in": "PBE0", "starting_structure": "a measured one from the Crystallography Open Database", "before_relaxation": {"space_group": "C2/c", "cell": {"a": 11.036, "b": 7.288, "c": 9.841, "beta": 98.81}, "sites": [["Cu", "4a", 0, 0, 0], ["Cu", "4e", 0, 0.1667, 0.25], ["Cu", "8f", 0.1, 0.4862, 0.2], ["Cu", "8f", 0.1959, 0.0069, 0.8917], ["Sn", "4e", 0, 0.8057, 0.25], ["Sn", "8f", 0.1083, 0.3472, 0.4666], ["Sn", "8f", 0.2116, 0.1667, 0.1442]]}}, "values": {"volume_Å3_per_atom": 17.88, "density_g_per_cm3": 8.23, "formation_energy_eV_per_atom": -0.015, "band_gap_eV": 0.0, "magnetic_order": "none"}, "measured": ["Measured at an unlisted temperature: a = 11.036 Å, b = 7.288 Å, c = 9.841 Å and β = 98.81° (Larsson et al., Acta Crystallographica B, 1994; COD 2101211). The relaxed volume is 0.6% larger. In the measured cell, the relaxed fractional coordinates put every atom within 0.11 Å of its measured place."], "notes_on_the_results": {"notes": ["Relaxed Cu₆Sn₅: space group C2/c, 22 atoms in the primitive cell, 17.88 Å³ per atom, 8.23 g/cm³", "Neighbours: Cu1 has 4 Cu (2 at 2.55 and 2 at 2.73 Å) and 6 Sn (2 at 2.77, 2 at 2.81 and 2 at 2.87 Å). Cu2 has 6 Cu (2 at 2.61, 2 at 2.66 and 2 at 2.73 Å) and 5 Sn (1 at 2.63, 2 at 2.66 and 2 at 2.75 Å). Cu3 and Cu4 have 3 Cu at 2.55 to 2.66 Å and 6 Sn at 2.68 to 2.84 Å. Sn1 has 7 Cu at 2.63 to 2.87 Å and 4 Sn (2 at 3.33 and 2 at 3.34 Å). Sn2 and Sn3 have 7 Cu at 2.66 to 2.84 Å and 3 Sn at 3.32 to 3.34 Å.", "Formation energy: −0.015 eV per atom, from fcc Cu (space group Fm-3m) and grey Sn (space group Fd-3m).", "Magnetism: no moments. No lower state with moments came from a search in r²SCAN.", "r²SCAN had relaxed the crystal to 17.66 Å³ per atom.", "Band gap (PBE0): none, so it is a metal."]}, "run_times": {"this_calculation": ["The learned potential PET-MAD, first guess at the structure, which DFT may not use (22 atoms): 21 s on 4 vCPUs (Intel Xeon).", "r²SCAN single point, 6 runs (22 atoms): from 8 s (96 k-points, light settings) to 48 s (240 k-points) on 16 vCPUs, summing to 1.9 min.", "r²SCAN single point (22 atoms, 36 k-points): 15 s on 4 vCPUs (AMD EPYC).", "r²SCAN relaxation, 2 runs (22 atoms, 4 steps): 14 s (100 k-points) and 30 s (256 k-points) on 16 vCPUs (AMD EPYC).", "PBE0 relaxation (22 atoms, 36 k-points, 5 steps): 18 min on 32 vCPUs (Intel Xeon).", "Together these used 10 vCPU-hours."]}}